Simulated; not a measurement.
{"formula": "Th2C3", "space_group": "I-43d", "property": "optical response and colour of a metal", "method": {"name": "r²SCAN", "program": "dft", "known_error": "In our tests on 21 metals, its reflectance near 633 nm missed the measured one by 4 percentage points in the median, but by 19 to 28 in copper, TiN and AuAl₂, and in an earlier test by 38 in VN."}, "notes": ["The spectrum is that of independent particles, without local fields or spin–orbit coupling. The free electrons' damping isn't calculated, but taken as 0.1 eV. The transitions between bands are smeared by 0.1 eV, and their lifetimes, which would smooth peaks and dips, are left out.", "A reflectance is a flat surface's at normal incidence, and the colour is that of its mirror reflection in daylight. They and ε are means over polarisations. The film is free-standing and has that mean ε, and the sunlight is AM1.5G. The sphere is far smaller than the wavelength, and a value for a range is a mean over photon energy.", "The lowest plasmon is taken as the first energy at which ε₁ rises through zero with an ε₂ under 2, or under 5 if that zero is sharp. The strongest peak of energy loss can lie far higher. Over 8 eV ε₁ often grazes zero, so the plasmon can be many eV wide, and another zero could have counted. Its energy hasn't been tested against measurement."], "structure": {"cell": {"a": 8.569}, "sites": [["Th", "16c", 0.0471, 0.0471, 0.0471], ["C", "24d", 0.2927, 0, 0.25]], "relaxed_in": "r²SCAN", "starting_structure": "a calculated one from the Materials Project"}, "values": {"unscreened_plasma_energy_of_free_electrons_eV": 2.23, "lowest_plasmon_eV": 15.23, "interband_onset_eV": null, "reflectance_percent": {"450 nm": 55, "550 nm": 48, "633 nm": 44, "650 nm": 45}, "permittivity_at_633_nm": {"ε1": 5.5, "ε2": 15}, "interband_ε2": {"0.5 eV": 57, "0.75 eV": 30, "1 eV": 33, "1.25 eV": 28, "1.5 eV": 14, "2 eV": 14, "3 eV": 8.6, "5 eV": 8.9}, "colour_CIELAB": {"L*": 74, "a*": -2, "b*": -7, "C*": 7}, "sunlight_absorbed_by_an_opaque_piece_percent": 49, "daylight_through_a_10_nm_film_percent": 25, "absorption_of_a_small_sphere_in_water_um2_per_um3": {"400 to 700 nm": 16, "700 to 1350 nm": 6.6}, "mean_interband_ε2_from_800_to_2500_nm": 30}, "ground_state": {"method": "r²SCAN", "program": "dft", "energy_above_hull_meV_per_atom": 22, "magnetic_order": "none"}, "notes_on_the_results": {"notes": ["The mean ε₁ first rises through zero at 0.24 eV, but with an ε₂ of 91 that is too damped to count as a plasmon. The lowest zero that is sharp, or has little loss, is the plasmon at 15.23 eV.", "Up to 8 eV, the mean ε₂ of the transitions between bands has local peaks of 20 at 2.4 eV and 9.2 at 5.9 eV. It is already over 1 at 0.3 eV, the lowest energy that is looked at, so no onset is given. A clear window, in which it stays under 1 just above the plasmon, is looked for only where the plasmon lies under 5 eV.", "Between 0.5 and 5 eV, a small sphere of it in water absorbs with its most prominent peak at 3.07 eV, where its cross-section for each volume is 40 μm² per μm³ and ε is −1.8 + 7.9i. The sphere's plasmon needs ε₁ near −3.5 and a small ε₂."]}, "run_times": {"this_property": ["r²SCAN single point with independent-particle optics (20 atoms, 6×6×6 k-mesh, 191 empty bands): 26 min on 4 vCPUs (AMD EPYC)."]}}